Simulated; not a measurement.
{"formula": "Sr2Au5Sn3", "space_group": "Ibam", "property": "Mössbauer parameters", "of": {"nucleus": "119Sn"}, "method": {"name": "r²SCAN", "program": "dft", "known_error": "In our tests its isomer shifts missed 27 measured ones by 0.12 mm/s on average, and its splittings were typically a quarter off, and too large for tin(II)."}, "notes": ["The parameters are for atoms at rest. Velocities are for the γ ray of 23.87 keV. The splitting has the sign of eQVzz, for the excited level's tabulated quadrupole moment Q of −132 mb (Stone, IAEA, INDC(NDS)-0833, 2021). A site's number counts its element's sites in the structure's order.", "The isomer shift is against CaSnO₃ or SnO₂, from the density at the nucleus by a straight line that is fitted to the measured shifts of 27 sites. How well it ranks similar crystals hasn't been tested.", "Spin–orbit coupling is left out, which can move the gradients at and beside Au and Sn. In our tests it moved some heavy elements' by next to nothing, and Bi's in Bi₂Se₃ by over half."], "values": {"sites": {"Sn1": {"isomer_shift_mm_per_s": 1.99, "quadrupole_splitting_mm_per_s": 0.76, "Vzz_1e21_V_per_m2": -8.43, "asymmetry": 0.75, "Vzz_axis": "along a"}, "Sn2": {"isomer_shift_mm_per_s": 1.84, "quadrupole_splitting_mm_per_s": 0.1, "Vzz_1e21_V_per_m2": -1.16, "asymmetry": 0.73, "Vzz_axis": "at 80° to its shortest bond (to Au)"}}, "mean_isomer_shift_mm_per_s": 1.89}, "structure": {"cell": {"a": 11.32, "b": 12.956, "c": 6.682}, "sites": [["Sr", "8j", 0.2331, 0.1279, 0], ["Au", "4a", 0, 0, 0.25], ["Au", "8g", 0, 0.2698, 0.25], ["Au", "8j", 0.1514, 0.3893, 0], ["Sn", "4b", 0.5, 0, 0.25], ["Sn", "8j", 0.1158, 0.8645, 0]], "relaxed_in": "r²SCAN", "starting_structure": "a calculated one from the Alexandria database"}, "ground_state": {"method": "r²SCAN", "program": "dft", "energy_above_hull_meV_per_atom": 8, "magnetic_order": "none"}, "notes_on_the_results": {"notes": ["At Sn2, a coarser mesh of k-points changes the quadrupole splitting by 0.01 mm/s.", "By Löwdin's projections, Sn1's valence shell holds 1.54 s and 2.94 p electrons, of which the p orbital along the axis of Vzz holds 1.08 electrons, and the two across it 0.93 each on average; Sn2's valence shell holds 1.47 s and 3.08 p electrons, of which the p orbital along the axis of Vzz holds 1.06 electrons, and the two across it 1.01 each on average. These counts move charge from anions to cations, so they compare only between sites with like neighbours, and to about 0.03 electron. In our tests an imbalance of under 0.2 electron followed the gradient poorly. In a few test crystals an s electron was worth about +3.6 mm/s of shift, and a p electron −0.4."]}, "run_times": {"this_property": ["r²SCAN single point with electric field gradients, 2 runs (20 atoms): 16 s (256 k-points) and 23 s (500 k-points) on 16 vCPUs (AMD EPYC).", "r²SCAN single point (20 atoms, 256 k-points): 62 s on 16 vCPUs (AMD EPYC).", "Together these used 27 vCPU-minutes."]}}